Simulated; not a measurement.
{"material": "K(110) on VN(001) (rock salt structure)", "family": "metal films on conducting carbides and nitrides", "design": {"metal": "K(110)", "substrate": "VN(001)"}, "interface": "K(110) on VN(001) (rock salt structure)", "metal_structure": "bcc", "model": "A clean film on a clean face, at 0 K. It is strained to a common cell with at least six of its atoms to a layer, and never to a smaller one or a multiple of that, even where the two lattices match, so it usually meets the face at many different sites. The work of adhesion is the work to part them, or twice the metal's surface energy if that is less. The contact angle follows from it by the Young–Dupré equation.", "method": "r²SCAN+rVV10 with PAW at 450 eV, in the DFT code. The learned potential PET-MAD searched for the face's reconstruction and the film's placing, and DFT relaxed the lowest that it found, with the ceramic's lower half held and the film's outer layers rigid. There is no dipole correction. Each material's crystal and surface energy, and an insulator's band edges, were calculated once beforehand, and aren't among this design's timed runs.", "check_against_measurements": {"summary": "The work of adhesion was compared with published wetting, mostly read at second hand (Samsonov 1980, Xiao 1996, Nicholas 1998, Frage 2002, and others). Nearly all is of liquid drops, whose works were divided by 0.78, the median ratio of the liquids' measured tensions to the calculated surface energies. Only six pairs on these crystals were scored, too few for a verdict. Changes between Ag, Cu, Co and Ni on TiN were 0.89 J/m² off, against 1.68 for predicting none. The one change of substrate was 2.7 J/m² off, against a single doubtful angle for Co on ZrN, so the least change is supported only for a change of metal. On TiN and TiC, Ag, Cu, Co and Sn came out 0.5 to 1.2 J/m² too high. Pairs that reacted in the laboratory or were disputed were left out, though some are allowed here, such as Co on TiC. The angle was not scored, and the height is unchecked. Those six are all on the rock salt structure. Two that were found later, Cu on Mo₂C and Ag on Ti₂SnC, were missed by 0.1 and 0.2 J/m². The second was calculated to wet fully, so its value is just twice silver's surface energy. The other structures are unchecked, as are films of Sb, Bi and compounds.", "properties": {"work of adhesion": {"bar": "missed, with an error in a change of 1.30 J/m² where at most 0.45 was allowed, on 4 independent changes where 8 were needed", "least_change_taken_as_resolved": "1.5 J/m²"}}}, "work_of_adhesion_J_per_m2": 0.26, "work_to_part_J_per_m2": 0.71, "work_to_part_before_sides_relax_J_per_m2": 0.76, "work_to_part_by_PET_MAD_J_per_m2": 0.45, "given_back_as_sides_relax_J_per_m2": {"film": 0.01, "ceramic": 0.05}, "contact_angle_degrees": 0, "metal_surface_energy_J_per_m2": 0.13, "ceramic_surface_energy_mean_of_both_faces_J_per_m2": 1.33, "first_layer_above_highest_ceramic_atom_angstrom": 2.61, "first_layer_to_nearest_ceramic_atom": {"K–V": {"least_angstrom": 3.17, "mean_angstrom": 3.29, "film_atoms": 6, "film_atoms_near_the_least": 6, "near_means_within_angstrom": 0.35}, "K–N": {"least_angstrom": 2.79, "mean_angstrom": 2.88, "film_atoms": 6, "film_atoms_near_the_least": 6, "near_means_within_angstrom": 0.35}}, "in_the_top_angstrom_of_a_cell_of_the_bare_face": "1 N and 1 V", "area_angstrom2": 117.3, "film_principal_strains": [0.0471, -0.061], "angle_as_laid_between_film_shortest_in_plane_bond_and_face_shortest_repeat_degrees": 26.6, "k_mesh": [3, 2, 1], "structure_relaxed_by_PET_MAD": {"cell_angstrom": [[2.894, 8.682, 0.0], [-11.576, 5.788, 0.0], [0.0, 0.0, 31.423]], "elements": ["V", "V", "V", "V", "V", "V", "V", "V", "V", "V", "V", "V", "V", "V", "N", "N", "N", "N", "N", "N", "N", "N", "N", "N", "N", "N", "N", "N", "V", "V", "V", "V", "V", "V", "V", "V", "V", "V", "V", "V", "V", "V", "N", "N", "N", "N", "N", "N", "N", "N", "N", "N", "N", "N", "N", "N", "V", "V", "V", "V", "V", "V", "V", "V", "V", "V", "V", "V", "V", "V", "N", "N", "N", "N", "N", "N", "N", "N", "N", "N", "N", "N", "N", "N", "V", "V", "V", "V", "V", "V", "V", "V", "V", "V", "V", "V", "V", "V", "N", "N", "N", "N", "N", "N", "N", "N", "N", "N", "N", "N", "N", "N", "K", "K", "K", "K", "K", "K", "K", "K", "K", "K", "K", "K", "K", "K", "K", "K", "K", "K", "K", "K", "K", "K", "K", "K"], "positions_angstrom": [[-7.221, 7.233, 5.735], [-7.221, 10.127, 5.735], [-7.221, 13.021, 5.735], [-4.327, 4.339, 5.735], [-4.327, 7.233, 5.735], [-4.327, 10.127, 5.735], [-7.221, 4.339, 5.735], [-1.433, 4.339, 5.735], [-1.433, 7.233, 5.735], [-1.433, 10.127, 5.735], [-10.115, 7.233, 5.735], [-10.115, 10.127, 5.735], [1.461, 7.233, 5.735], [-1.433, 1.445, 5.735], [-8.671, 8.681, 5.5], [-8.671, 11.575, 5.5], [-11.565, 5.787, 5.5], [-5.777, 5.787, 5.5], [-5.777, 8.681, 5.5], [-5.777, 11.575, 5.5], [-8.671, 5.787, 5.5], [-2.883, 5.787, 5.5], [-2.883, 8.681, 5.5], [-5.777, 2.893, 5.5], [0.011, 2.893, 5.5], [0.011, 5.787, 5.5], [0.011, 8.681, 5.5], [-2.883, 2.893, 5.5], [-8.682, 5.788, 7.63], [-8.682, 8.682, 7.63], [-8.682, 11.576, 7.63], [-5.788, 2.894, 7.63], [-5.788, 5.788, 7.63], [-5.788, 8.682, 7.63], [-5.788, 11.576, 7.63], [-2.894, 2.894, 7.63], [-2.894, 5.788, 7.63], [-2.894, 8.682, 7.63], [0.0, 0.0, 7.63], [-0.0, 2.894, 7.63], [-0.0, 5.788, 7.63], [0.0, 8.682, 7.63], [-7.235, 7.235, 7.63], [-7.235, 10.129, 7.63], [-7.235, 13.023, 7.63], [-4.341, 4.341, 7.63], [-4.341, 7.235, 7.63], [-4.341, 10.129, 7.63], [-7.235, 4.341, 7.63], [-1.447, 4.341, 7.63], [-1.447, 7.235, 7.63], [-1.447, 10.129, 7.63], [-10.129, 7.235, 7.63], [1.447, 4.341, 7.63], [1.447, 7.235, 7.63], [-1.447, 1.447, 7.63], [-7.289, 7.296, 9.862], [-7.187, 10.071, 9.874], [-7.294, 13.082, 9.875], [-4.384, 4.364, 9.896], [-4.268, 7.199, 9.855], [-4.382, 10.191, 9.895], [-7.185, 4.27, 9.871], [-1.38, 4.308, 9.916], [-1.508, 7.267, 9.885], [-1.375, 10.116, 9.89], [-10.08, 7.192, 9.891], [1.383, 4.397, 9.891], [1.497, 7.196, 9.898], [-1.502, 1.503, 9.883], [-8.72, 8.72, 9.7], [-8.653, 11.547, 9.698], [-0.032, 0.042, 9.706], [-5.812, 5.813, 9.69], [-5.746, 8.655, 9.692], [-5.825, 11.604, 9.693], [-8.648, 5.758, 9.7], [-2.861, 5.747, 9.71], [-2.91, 8.728, 9.7], [-5.752, 2.857, 9.702], [0.03, 2.869, 9.702], [-0.028, 5.828, 9.708], [0.027, 8.654, 9.702], [-2.907, 2.942, 9.704], [-8.627, 5.723, 11.634], [-8.712, 8.754, 11.641], [-8.623, 11.494, 11.628], [-5.738, 2.884, 11.66], [-5.845, 5.819, 11.604], [-5.771, 8.584, 11.622], [-5.829, 11.671, 11.624], [-2.975, 2.872, 11.658], [-2.873, 5.844, 11.664], [-2.967, 8.612, 11.633], [-11.629, 5.846, 11.655], [0.062, 2.841, 11.645], [-0.052, 5.862, 11.662], [0.071, 8.684, 11.64], [-7.264, 7.237, 11.932], [-7.192, 10.115, 11.93], [-7.26, 13.041, 11.933], [-4.352, 4.364, 11.945], [-4.364, 7.2, 11.95], [-4.364, 10.121, 11.908], [-7.212, 4.322, 11.947], [-1.444, 4.341, 11.914], [-1.452, 7.278, 11.964], [-1.458, 10.092, 11.935], [-10.096, 7.222, 11.938], [-10.143, 10.153, 11.949], [1.472, 7.227, 11.942], [-1.458, 1.484, 11.955], [-9.387, 7.191, 14.716], [-5.464, 5.123, 14.683], [-1.32, 3.883, 14.659], [-5.665, 10.178, 14.55], [-1.458, 9.12, 14.596], [-9.441, 12.544, 14.669], [-9.938, 10.039, 18.467], [-6.213, 7.909, 18.429], [-2.306, 6.188, 18.349], [-9.257, 4.441, 18.303], [-5.482, 2.538, 18.474], [-1.445, 0.85, 18.306], [-9.488, 7.268, 22.174], [-5.63, 5.339, 22.174], [-1.771, 3.41, 22.174], [-6.112, 10.644, 22.174], [-2.254, 8.715, 22.174], [-9.971, 12.574, 22.174], [-9.73, 9.921, 25.923], [-5.871, 7.992, 25.923], [-2.012, 6.062, 25.923], [-9.247, 4.615, 25.923], [-5.389, 2.686, 25.923], [-1.53, 0.757, 25.923]]}, "structure_relaxed_by_DFT": {"cell_angstrom": [[2.894, 8.682, 0.0], [-11.576, 5.788, 0.0], [0.0, 0.0, 31.423]], "elements": ["V", "V", "V", "V", "V", "V", "V", "V", "V", "V", "V", "V", "V", "V", "N", "N", "N", "N", "N", "N", "N", "N", "N", "N", "N", "N", "N", "N", "V", "V", "V", "V", "V", "V", "V", "V", "V", "V", "V", "V", "V", "V", "N", "N", "N", "N", "N", "N", "N", "N", "N", "N", "N", "N", "N", "N", "V", "V", "V", "V", "V", "V", "V", "V", "V", "V", "V", "V", "V", "V", "N", "N", "N", "N", "N", "N", "N", "N", "N", "N", "N", "N", "N", "N", "V", "V", "V", "V", "V", "V", "V", "V", "V", "V", "V", "V", "V", "V", "N", "N", "N", "N", "N", "N", "N", "N", "N", "N", "N", "N", "N", "N", "K", "K", "K", "K", "K", "K", "K", "K", "K", "K", "K", "K", "K", "K", "K", "K", "K", "K", "K", "K", "K", "K", "K", "K"], "positions_angstrom": [[-7.221, 7.233, 5.735], [-7.221, 10.127, 5.735], [-7.221, 13.021, 5.735], [-4.327, 4.339, 5.735], [-4.327, 7.233, 5.735], [-4.327, 10.127, 5.735], [-7.221, 4.339, 5.735], [-1.433, 4.339, 5.735], [-1.433, 7.233, 5.735], [-1.433, 10.127, 5.735], [-10.115, 7.233, 5.735], [-10.115, 10.127, 5.735], [1.461, 7.233, 5.735], [-1.433, 1.445, 5.735], [-8.671, 8.681, 5.5], [-8.671, 11.575, 5.5], [-11.565, 5.787, 5.5], [-5.777, 5.787, 5.5], [-5.777, 8.681, 5.5], [-5.777, 11.575, 5.5], [-8.671, 5.787, 5.5], [-2.883, 5.787, 5.5], [-2.883, 8.681, 5.5], [-5.777, 2.893, 5.5], [0.011, 2.893, 5.5], [0.011, 5.787, 5.5], [0.011, 8.681, 5.5], [-2.883, 2.893, 5.5], [-8.682, 5.788, 7.63], [-8.682, 8.682, 7.63], [-8.682, 11.576, 7.63], [-5.788, 2.894, 7.63], [-5.788, 5.788, 7.63], [-5.788, 8.682, 7.63], [-5.788, 11.576, 7.63], [-2.894, 2.894, 7.63], [-2.894, 5.788, 7.63], [-2.894, 8.682, 7.63], [0.0, 0.0, 7.63], [0.0, 2.894, 7.63], [0.0, 5.788, 7.63], [0.0, 8.682, 7.63], [-7.235, 7.235, 7.63], [-7.235, 10.129, 7.63], [-7.235, 13.023, 7.63], [-4.341, 4.341, 7.63], [-4.341, 7.235, 7.63], [-4.341, 10.129, 7.63], [-7.235, 4.341, 7.63], [-1.447, 4.341, 7.63], [-1.447, 7.235, 7.63], [-1.447, 10.129, 7.63], [-10.129, 7.235, 7.63], [1.447, 4.341, 7.63], [1.447, 7.235, 7.63], [-1.447, 1.447, 7.63], [-7.245, 7.36, 9.771], [-7.212, 10.022, 9.773], [-7.257, 13.127, 9.769], [-4.384, 4.334, 9.811], [-4.28, 7.191, 9.795], [-4.364, 10.183, 9.801], [-7.182, 4.278, 9.787], [-1.376, 4.352, 9.816], [-1.497, 7.23, 9.804], [-1.388, 10.138, 9.803], [-10.115, 7.117, 9.789], [1.386, 4.39, 9.79], [1.484, 7.193, 9.815], [-1.495, 1.477, 9.804], [-8.762, 8.69, 9.695], [-8.64, 11.558, 9.703], [-0.064, 0.016, 9.709], [-5.808, 5.813, 9.693], [-5.713, 8.667, 9.696], [-5.834, 11.59, 9.695], [-8.599, 5.783, 9.695], [-2.89, 5.735, 9.711], [-2.895, 8.714, 9.703], [-5.766, 2.855, 9.708], [0.023, 2.859, 9.703], [-0.009, 5.837, 9.71], [0.004, 8.65, 9.708], [-2.881, 2.942, 9.712], [-8.642, 5.678, 11.59], [-8.702, 8.787, 11.595], [-8.688, 11.489, 11.596], [-5.863, 2.904, 11.634], [-5.804, 5.818, 11.584], [-5.748, 8.615, 11.606], [-5.745, 11.673, 11.587], [-2.885, 2.776, 11.625], [-2.923, 5.885, 11.63], [-2.965, 8.604, 11.595], [-11.648, 5.853, 11.628], [0.04, 2.913, 11.607], [0.065, 5.771, 11.636], [0.053, 8.756, 11.611], [-7.275, 7.25, 11.863], [-7.18, 10.137, 11.873], [-7.267, 13.022, 11.861], [-4.334, 4.326, 11.879], [-4.382, 7.206, 11.964], [-4.362, 10.124, 11.915], [-7.195, 4.362, 11.961], [-1.459, 4.357, 11.87], [-1.42, 7.254, 11.891], [-1.49, 10.103, 11.893], [-10.094, 7.218, 11.854], [-10.141, 10.126, 11.961], [1.466, 7.238, 11.913], [-1.412, 1.49, 11.963], [-9.166, 7.181, 14.541], [-5.209, 4.969, 14.581], [-1.262, 3.756, 14.592], [-5.786, 10.265, 14.546], [-1.668, 8.835, 14.559], [-9.471, 12.713, 14.616], [-9.72, 9.966, 18.385], [-5.92, 7.917, 18.413], [-2.023, 6.133, 18.417], [-9.219, 4.55, 18.375], [-5.381, 2.632, 18.458], [-1.467, 0.835, 18.379], [-9.502, 7.271, 22.159], [-5.643, 5.342, 22.159], [-1.784, 3.412, 22.159], [-6.126, 10.647, 22.159], [-2.267, 8.718, 22.159], [-9.984, 12.576, 22.159], [-9.743, 9.924, 25.908], [-5.884, 7.994, 25.908], [-2.026, 6.065, 25.908], [-9.261, 4.618, 25.908], [-5.402, 2.689, 25.908], [-1.543, 0.759, 25.908]]}, "work_of_adhesion_is_capped": "The calculated work to part is larger than the metal's own work of cohesion, so the work of adhesion is the latter. The work to part is the interface's, and a margin of under about 0.1 J/m² doesn't settle which would break first.", "run_times": ["search of a film's placings with PET-MAD (136 atoms): 110 s on 16 vCPUs (AMD EPYC).", "r²SCAN+rVV10 relaxation of a slab, 5 runs (24 to 136 atoms): 34 to 914 s each on 16 vCPUs (AMD EPYC, Intel Xeon)."]}